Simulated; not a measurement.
{"formula": "Ti2Pd2Cu3", "space_group": "C2/m", "property": "Bader charges", "method": {"name": "r²SCAN, with Bader's analysis of the density", "program": "our DFT code", "known_error": "In our tests on over 100 crystals, our DFT code's and VASP's mean charges of an element differed by 0.01 e in the median, and by about 0.3 e at most, in perchlorates, where our DFT code's match a calculation with all the electrons."}, "notes": ["Sites are numbered by element in the order of the structure's list, and are given only where an element's atoms differ by 0.05 e or more.", "A Bader charge is not an oxidation state: in a salt it's usually smaller, and in an alloy it also counts how the atoms share the space.", "Our own script averages the atoms' charges, and gives any maximum of the density on a bond between two like atoms of a non-metal or metalloid to those atoms.", "Electrons between the atoms, as in an electride, count as an atom's unless the density has a maximum there."], "structure": {"cell": {"a": 8.658, "b": 3.513, "c": 6.376, "beta": 96.46}, "sites": [["Ti", "4i", 0.4176, 0, 0.2803], ["Pd", "4i", 0.1366, 0, 0.4109], ["Cu", "2a", 0, 0, 0], ["Cu", "4i", 0.2948, 0, 0.8782]], "relaxed_in": "r²SCAN", "starting_structure": "a calculated one from the Alexandria database"}, "values": {"mean_charges_e": {"Ti": 1.48, "Pd": -0.94, "Cu": -0.36}, "charges_of_unlike_sites_e": {"Cu1": -0.4, "Cu2": -0.34}, "mean_basin_volumes_Å3": {"Ti": 9.8, "Pd": 18.1, "Cu": 13.5}}, "ground_state": {"method": "r²SCAN", "program": "our DFT code", "energy_above_hull_meV_per_atom": 60, "magnetic_order": "none"}, "run_times": {"this_property": ["Our DFT code, r²SCAN single point with Bader charges (7 atoms, 960 k-points): 10 s on 16 vCPUs (AMD EPYC)."]}}